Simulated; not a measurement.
{"formula": "Y2Sc4Si3O2", "space_group": "I4/mmm", "property": "Bader charges", "method": {"name": "r²SCAN, with Bader's analysis of the density", "program": "our DFT code", "known_error": "In our tests on over 100 crystals, our DFT code's and VASP's mean charges of an element differed by 0.01 e in the median, and by about 0.3 e at most, in perchlorates, where our DFT code's match a calculation with all the electrons."}, "notes": ["A Bader charge is not an oxidation state: in a salt it's usually smaller, and in an alloy it also counts how the atoms share the space.", "Our own script averages the atoms' charges, and gives any maximum of the density on a bond between two like atoms of a non-metal or metalloid to those atoms.", "Electrons between the atoms, as in an electride, count as an atom's unless the density has a maximum there."], "caution": "The crystal's structure or ground state is in some doubt; see the notes after the results.", "values": {"mean_charges_e": {"Y": 1.7, "Sc": 1.57, "Si": -2.25, "O": -1.48}, "mean_basin_volumes_Å3": {"Y": 16.8, "Sc": 10.9, "Si": 33.9, "O": 12.9}}, "structure": {"cell": {"a": 4.245, "c": 22.731}, "sites": [["Y", "4e", 0, 0, 0.3047], ["Sc", "8g", 0, 0.5, 0.0786], ["Si", "2a", 0, 0, 0], ["Si", "4e", 0, 0, 0.1705], ["O", "4e", 0, 0, 0.4102]], "relaxed_in": "r²SCAN", "starting_structure": "a calculated one from the Alexandria database"}, "ground_state": {"method": "r²SCAN", "program": "our DFT code", "energy_above_hull_meV_per_atom": 23, "magnetic_order": "ferromagnetic", "kind_of_order_is_decided_in_this_method": false}, "notes_on_the_results": {"notes": ["The remaining notes are on the crystal's structure and ground state.", "The magnetic order is undecided, since no order with opposed spins was tried. DFT often gives a metal weak moments that the real one lacks, so this one's may not be real."]}, "run_times": {"this_property": ["Our DFT code, r²SCAN single point with Bader charges (11 atoms, 512 k-points, spin-polarised): 21 s on 16 vCPUs (AMD EPYC)."]}}